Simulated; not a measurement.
{"subject": "a clean grain boundary", "material": "Ag (fcc)", "boundary": "Σ21 (541)[-111] symmetric tilt boundary", "method": "Plane-wave PAW DFT in our DFT code, at 0 K, without vibrations or spin–orbit coupling. The cell is a periodic bicrystal of 78 atoms, with two equivalent boundaries about 13 Å apart. r²SCAN relaxed its atoms (to 0.01 eV/Å, from a shaken start in place of the program's test for saddles) and its third vector, with the other two held at r²SCAN's bulk lattice. The boundary's energy is the bicrystal's excess over the perfect crystal, on the same k-points in the plane. The work of separation is the energy to part one boundary into two faces in the same repeat, so it has no plastic work and no larger reconstruction. The faces are as the cut leaves them, and may keep part of the boundary. r²SCAN relaxed the faces on a coarser mesh, and their energy is on the bicrystal's. The values in PBEsol and RPBE are single points on r²SCAN's structures, scaled evenly to each method's own bulk volume. The bicrystal's mesh has 96 k-points, a Gaussian smearing of 0.15 eV is extrapolated to none, and the smooth cutoff's middle is 450 eV in r²SCAN, 450 eV in PBEsol and 450 eV in RPBE. The search for lower electronic states was on for these energies.", "search": "Potentials only proposed the structures. 2,062 trials, many with annealing, varied the grains' slide and the boundary's number of atoms, in repeats of up to 2 coincidence cells. Most ran on the learned potential NEP89, and the learned potential PET-MAD ranked the best. The first two searches, which were independent, ended on the same energy. r²SCAN relaxed 5 candidates, and this is the lowest that ended soundly, or the simplest within 0.003 J/m² plus 0.7% of it. The cut is the weakest that the potential found among 73 flat and wavy ones, with the two weakest compared in r²SCAN.", "lab_check": "This sort missed its lab check, of clean boundaries in metals. The median of three of our higher-energy boundaries stood for a polycrystal. The energies were measured hot, and ours are at 0 K. Works of separation are unchecked.", "our_tests": "These are of samples from all our crystals. Of 62 boundaries searched again, about three times as long and from other seeds, 4 fell by 3 to 5% in energy and no other by over 1%. In 30, grains 1.7 times as thick changed the energy by 1.3% on average (at most 6.5%), and the excess volume by 0.03 Å (10% of its mean). Relaxing 13 again, with no symmetry and the program's own tolerances and test for saddles, left 12 within 0.5%, while one grain of the other transformed. On six, VASP's r²SCAN was within 3% of our DFT code's in the work of separation, and in the energy within 4%, or 0.003 J/m² for a twin of 0.02.", "doubts": ["Some of these results are doubtful; see the notes after them."], "geometry": {"relation": "The upper grain is the lower one turned by 180° about the boundary's normal.", "disorientation_deg": 21.8, "lower_grain's_directions": {"x": "[-111]", "y": "[1-23]"}, "r²SCAN_lattice_constants_A": [4.105, 4.105, 4.105], "in_series": ["symmetric tilt about [-111], at 21.8° (the tilt angle, which is 0° on (110))"]}, "boundary_energy_J_m2": {"r²SCAN": 0.491, "PBEsol": 0.589, "RPBE": 0.39}, "work_of_separation_J_m2": {"r²SCAN": 1.68, "PBEsol": 1.83, "RPBE": 0.96}, "agreement": "The methods agree on the sign of the boundary's energy, and span 41% of r²SCAN's value. The methods agree on the sign of the work of separation, and span 52% of r²SCAN's value.", "r²SCAN_plain_faces": {"about": "r²SCAN relaxed the perfect crystal's slab, 14 Å thick or more and in its smallest repeat, at the flat cut on this plane that the potential found weakest. Where the grains' planes differ, it's the mean of their two slabs. The work to those faces is the work of that cleaving less the boundary's energy.", "work_of_cleaving_the_perfect_crystal_J_m2": 2.18, "work_of_separation_to_those_faces_J_m2": 1.69}, "r²SCAN_form": {"about": "A bond joins atoms within 3.5 Å. An atom is disturbed if its nearest shells, of twelve or more atoms, lie, as a root mean square, over a tenth of the shortest bond from their places in either grain. A hole's radius is the distance from its middle to the nearest nucleus. Counts are for one boundary.", "excess_volume_A3_per_A2": 0.3, "repeat_in_coincidence_cells": 1, "repeat's_area_A2": 54.6, "the_boundary's_plane_is": "a mirror", "disturbed_atoms_per_nm2": 34.8, "net_bonds_missing_per_nm2": 14.7, "bonds_cut_in_separation_per_nm2": 42.1, "shortest_distances_A": {"bicrystal": {"Ag–Ag": 2.64}, "bulk": {"Ag–Ag": 2.9}}, "roomiest_hole's_radius_A": {"bicrystal": 2.16, "bulk": 2.05}}, "r²SCAN_sites": {"about": "The 12 most disturbed of the boundary's unlike sites, and then the bulk's.", "columns": ["element", "height_over_the_boundary_A", "in_each_repeat", "bonds", "shortest_bond_A", "mean_bond_A", "voronoi_volume_A3", "bader_charge_e"], "rows": [["Ag", 0.0, 1, 9, 2.64, 2.8, 17.6, -0.03], ["Ag", 0.0, 1, 11, 2.87, 3.05, 20.7, 0.03], ["Ag", 0.0, 1, 11, 2.77, 2.86, 17.1, -0.02], ["Ag", 0.0, 1, 11, 2.75, 2.99, 19.2, 0.01], ["Ag", 1.34, 2, 11, 2.69, 2.87, 17.2, -0.02], ["Ag", 0.0, 1, 12, 2.88, 2.93, 17.8, 0.0], ["Ag", 2.61, 2, 10, 2.64, 2.84, 17.7, -0.01], ["Ag", 1.78, 2, 11, 2.79, 2.96, 18.8, 0.01], ["Ag", 1.55, 2, 12, 2.86, 2.95, 18.1, 0.0], ["Ag", 2.75, 2, 11, 2.77, 2.88, 17.7, 0.0], ["Ag", 1.46, 2, 12, 2.83, 2.91, 17.3, 0.0], ["Ag", 3.47, 2, 12, 2.83, 2.98, 18.5, 0.01], ["Ag", "bulk", null, 12, 2.9, 2.9, 17.3, 0.0]]}, "r²SCAN_other_forms": [{"repeat_in_coincidence_cells": 2, "boundary_energy_J_m2": 0.509, "excess_volume_A3_per_A2": 0.28}, {"repeat_in_coincidence_cells": 2, "boundary_energy_J_m2": 0.513, "excess_volume_A3_per_A2": 0.29}], "r²SCAN_structure": {"about": "The relaxed bicrystal, in Cartesian Å. One boundary lies at z = 12.65, and the other at about 0.", "cell": [[7.11, 0.0, 0.0], [0.0, 7.68, 0.0], [0.0, 0.0, 25.298]], "atoms": ["Ag 2.05 5.48 0.00", "Ag 4.71 3.89 0.00", "Ag 0.05 2.31 0.00", "Ag 2.41 0.64 0.00", "Ag 4.71 6.63 0.00", "Ag 0.06 7.33 1.34", "Ag 4.80 1.38 1.46", "Ag 2.40 3.06 1.55", "Ag 6.99 4.58 1.78", "Ag 4.74 6.27 2.61", "Ag 2.44 0.28 2.75", "Ag 0.07 1.97 2.96", "Ag 4.73 3.56 3.25", "Ag 2.27 5.19 3.47", "Ag 0.01 6.84 4.05", "Ag 4.79 0.87 4.31", "Ag 2.41 2.51 4.52", "Ag 7.08 4.12 4.84", "Ag 4.69 5.72 5.30", "Ag 2.38 7.39 5.52", "Ag 0.04 1.40 5.83", "Ag 4.78 3.02 6.20", "Ag 2.33 4.66 6.45", "Ag 7.07 6.28 6.82", "Ag 4.73 0.29 7.13", "Ag 2.42 1.96 7.35", "Ag 0.03 3.56 7.80", "Ag 4.70 5.17 8.13", "Ag 2.32 6.81 8.34", "Ag 7.10 0.84 8.60", "Ag 4.84 2.49 9.18", "Ag 2.38 4.12 9.40", "Ag 7.04 5.71 9.69", "Ag 4.67 7.40 9.90", "Ag 2.37 1.41 10.04", "Ag 0.12 3.10 10.87", "Ag 4.71 4.62 11.10", "Ag 2.31 6.30 11.19", "Ag 7.05 0.35 11.30", "Ag 5.06 2.20 12.65", "Ag 2.40 3.79 12.65", "Ag 7.06 5.37 12.65", "Ag 4.70 7.04 12.65", "Ag 2.40 1.05 12.65", "Ag 7.05 0.35 13.99", "Ag 2.31 6.30 14.10", "Ag 4.71 4.62 14.20", "Ag 0.12 3.10 14.42", "Ag 2.37 1.41 15.26", "Ag 4.67 7.40 15.40", "Ag 7.04 5.71 15.61", "Ag 2.38 4.12 15.90", "Ag 4.84 2.49 16.12", "Ag 7.10 0.84 16.70", "Ag 2.32 6.81 16.96", "Ag 4.70 5.17 17.17", "Ag 0.03 3.56 17.49", "Ag 2.42 1.96 17.95", "Ag 4.73 0.29 18.17", "Ag 7.07 6.28 18.47", "Ag 2.33 4.66 18.85", "Ag 4.78 3.02 19.09", "Ag 0.04 1.40 19.47", "Ag 2.38 7.39 19.78", "Ag 4.69 5.72 20.00", "Ag 7.08 4.12 20.45", "Ag 2.41 2.51 20.77", "Ag 4.79 0.87 20.99", "Ag 0.01 6.84 21.25", "Ag 2.27 5.19 21.83", "Ag 4.73 3.56 22.05", "Ag 0.07 1.97 22.34", "Ag 2.44 0.28 22.55", "Ag 4.74 6.27 22.69", "Ag 6.99 4.58 23.52", "Ag 2.40 3.06 23.75", "Ag 4.80 1.38 23.84", "Ag 0.06 7.33 23.95"]}, "notes_on_the_results": {"doubts": ["The grains are distorted even in their middles (an atom's neighbours lie up to 0.13 Å from their places), so the two boundaries interact. ", "Its other forms may differ from it only in their grains' thickness."]}, "run_times": ["search for the boundary's low forms, on the learned potential NEP89 (in LAMMPS) and the learned potential PET-MAD, 2 runs: 400 to 836 s each on 16 vCPUs (AMD EPYC).", "r²SCAN relaxation of the bulk, in our DFT code (1 atoms): 17 s on 16 vCPUs (AMD EPYC).", "r²SCAN relaxation of one form of the boundary, with single points of it and of the perfect crystal, in our DFT code, 3 runs (78 to 80 atoms): 391 to 972 s each on 16 vCPUs (Intel Xeon).", "r²SCAN relaxation of one form of the boundary, with single points of it and of the perfect crystal, in our DFT code (160 atoms): 764 s on 32 vCPUs (Intel Xeon).", "r²SCAN relaxation of one form of the boundary, with single points of it and of the perfect crystal, in our DFT code (160 atoms): 74 s on one H100.", "r²SCAN single points of the bicrystal and the perfect crystal, in our DFT code, 3 runs (78 to 160 atoms): 41 to 53 s each on one H100.", "search for the weakest cut, on the learned potential PET-MAD (78 atoms): 65 s on 16 vCPUs (Intel Xeon).", "r²SCAN relaxation and single point of the cleaved cell, in our DFT code, 3 runs (45 to 78 atoms): 33 to 44 s each on one H100.", "PBEsol relaxation of the bulk, in our DFT code (1 atoms): 20 s on 16 vCPUs (AMD EPYC).", "PBEsol single points of the bicrystal and the perfect crystal, in our DFT code (78 atoms): 25 s on one H100.", "PBEsol single point of the cleaved cell, in our DFT code (78 atoms): 22 s on one H100.", "RPBE relaxation of the bulk, in our DFT code (1 atoms): 13 s on 16 vCPUs (AMD EPYC).", "RPBE single points of the bicrystal and the perfect crystal, in our DFT code (78 atoms): 27 s on one H100.", "RPBE single point of the cleaved cell, in our DFT code (78 atoms): 26 s on one H100.", "search for the perfect crystal's weakest flat cut, on the learned potential PET-MAD (45 atoms): 23 s on 8 vCPUs (AMD EPYC)."]}